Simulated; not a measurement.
{"formula": "CrRuAs", "space_group": "Pnma", "property": "magnetic ground state among collinear orders", "method": {"name": "r²SCAN", "program": "dft", "known_error": "On metals of V to Ni other than oxides and halides in our tests, it told rightly whether a magnet has a net moment or is an antiferromagnet in 82 of 96, made strong magnets' net moments 14% too large on average, and gave moments to 13 of 22 that have no magnetic order. Its competing phases and elements may have used any of our builds. Put on one zero, their energies agreed within 0.13 meV per atom in nine of ten, but about one magnetic run in fifty ended in another state."}, "notes": ["The moments are spins alone, and a site's is that within a sphere whose radius is about 0.4 of its atom's shortest bond.", "Plain r²SCAN's moments in the antiferromagnetic metals that we tested were about right where the measured ones are large, but 1 to 2 μB too high where those are about 2 μB or less. Plain r²SCAN also gives moments, small or large, to many metals that have no magnetic order.", "r²SCAN's large moments on Cr made several metals' volumes over 5% too large in our tests."], "caution": "Some of these results are doubtful; see the notes after them.", "values": {"magnetic_order": "antiferromagnetic", "kind_of_order_is_decided_in_this_method": true, "net_moment_μB_per_formula_unit": 0.0, "site_moments_μB": {"Cr": [3.28, -3.28], "Ru": [0.04, -0.04]}, "list_of_orders": [{"order": "the ground state's order (spins opposed in all of the Cr–Cr pairs at 3.25 Å, all at 3.35 Å and all at 7.02 Å)", "energy_meV_per_magnetic_atom": -206}, {"order": "spins opposed in none of the Cr–Cr pairs at 3.25 Å, all at 3.35 Å and none at 7.02 Å", "energy_meV_per_magnetic_atom": -174}, {"order": "spins opposed in all of the Cr–Cr pairs at 3.25 Å, half at 3.35 Å and all at 7.02 Å", "energy_meV_per_magnetic_atom": -135}, {"order": "spins opposed in half of the Cr–Cr pairs at 3.25 Å, none at 3.35 Å and half at 7.02 Å", "energy_meV_per_magnetic_atom": -133}, {"order": "parallel spins", "energy_meV_per_magnetic_atom": 0}]}, "structure": {"cell": {"a": 6.324, "b": 3.93, "c": 7.167}, "sites": [["Cr", "4c", 0.0271, 0.25, 0.1822], ["Ru", "4c", 0.1466, 0.25, 0.5625], ["As", "4c", 0.266, 0.25, 0.8796]], "relaxed_in": "r²SCAN", "starting_structure": "a calculated one from the Open Quantum Materials Database"}, "ground_state": {"method": "r²SCAN", "program": "dft", "energy_above_hull_meV_per_atom": 0}, "notes_on_the_results": {"notes": ["By their coarse meshes of k-points, the list's energies can be several meV off.", "Spins are opposed in all of the Cr–Cr pairs at 3.29 Å and in all at 3.31 Å. The spins form alternating (101) layers, 1.7 to 3.0 Å apart.", "This is the lowest state found from 13 collinear starts. The list's distances and energies, per Cr, are from rougher runs with fewer k-points, on the structure relaxed from parallel spins. With the two compared states relaxed and with the full k-points, this state lies 229 meV per Cr below parallel spins. The list leaves out further states, from −118 up.", "The ground state's bands, in r²SCAN, touch or overlap only slightly, and that functional can close a real gap."]}}